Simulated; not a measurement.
{"material": "amorphous SiO₂/largely crystalline HfO₂ with an oxide layer of 75% Pa and 25% Ga", "family": "dipole layers between amorphous silica and largely crystalline hafnia", "design": {"dopant": "Pa", "codopant": "Ga", "share": 25}, "added_cations_1e14_per_cm2": {"Ga": 1.81, "Pa": 5.44}, "method": "Learned potentials made this structure. NEP89 quenched the two films, and PET-MAD relaxed them, and then, with every mass set to 25 u, melted the middle of the stack at 5000 K, held it at 3200 K for 4.5 ps, cooled it to 1400 K in 9 ps and then to 100 K, and relaxed it. r²SCAN at 500 eV (PAW, Γ point, dipole correction) then relaxed it for up to 12 steps, towards 0.12 eV/Å. Atoms tagged 0 stayed where the potentials put them, and those tagged 2 moved as one body. The undoped stacks' and crystalline oxides' values were calculated beforehand in the DFT code, with the same PAW files. A threshold shift is the vacuum step of a blank, which is the same stack with a layer of HfO₂, less this stack's.", "check_against_measurements": "This method missed its check: for six elements, differences between mean shifts were 0.32 V off, where 0.25 was allowed and predicting no change gives 0.44. That supports a large change's direction, and not its size. The other quantities are unchecked. No measured shift was compared for Ga. No measured shift was compared for Pa.", "limits": "There is no silicon channel, gate metal or fixed charge, and the layer was put at the interface by hand. The potentials have no explicit long-range electrostatics. PET-MAD's energies favour large dipoles more than r²SCAN's do, so it probably exaggerates differences between layers. The slab's free faces can set its gap. The melt's height is fixed by an assumed volume for each oxide, which the added thickness mostly repeats.", "note": "This is one small glass. Its step scatters from glass to glass by 0.6 to 1.2 V, depending on the layer, so only the mean of many is a prediction. A state's shares are as the DFT code divides it among the atoms, and another division would give other shares.", "zero_of_the_shifts": "The blank only adds HfO₂ to HfO₂, which should shift nothing, yet its vacuum step lies 0.26 ± 0.05 V from that of the stack with no layer, for an unknown cause. So the zero of these shifts is unsure by about that much, and those from the blank were mostly more negative than the measured ones. This layer's mean shift is negative from the blank and positive from the stack with no layer, so the calculation doesn't show which way it moves a threshold.", "threshold_shift_of_all_cells_V": {"mean": -0.136, "standard_error": 0.065, "cells": 128, "mean_from_the_stack_with_no_layer": 0.129}, "r2SCAN": {"vacuum_step_hafnia_less_silica_eV": -1.871, "slab_gap_eV": 2.525, "highest_filled_state_shares": {"O": 0.95, "Si": 0.03, "Hf": 0.0, "Pa": 0.01, "Ga": 0.01}, "lowest_empty_state_shares": {"O": 0.11, "Si": 0.0, "Hf": 0.0, "Pa": 0.89, "Ga": 0.0}, "threshold_shift_V": 0.955, "largest_force_left_eV_per_angstrom": 0.074, "dopants": {"Ga": {"effective_coordination_number": 4.44, "oxygen_bond_angstrom": 1.879, "share_of_its_oxygens_on_Si": 0.44, "share_of_its_oxygens_on_Hf": 0.22}, "Pa": {"effective_coordination_number": 5.57, "oxygen_bond_angstrom": 2.191, "share_of_its_oxygens_on_Si": 0.41, "share_of_its_oxygens_on_Hf": 0.52}}, "Si_O_Si_bridges": 40, "oxygens_on_one_Si": 16, "O_O_bonds": 0}, "structure_from_the_learned_potentials": {"cell_angstrom": [10.5, 10.5, 30.0], "elements": "O O O O O O O O O O Si O O Si O Si O Si Si Si O O Si O Si Si O O O O O O O O O Si Si Si Si O O O O Si Si Si Si O O O O O O Si O Si Si Si O Si Si O O O Si O O O O O O O O O Hf O O Hf O O O O Hf Hf O Hf Hf O O O O O O O Hf Hf Hf O O O Hf O O O O Hf O O O O O Hf Hf O O O O Hf O O O Hf Hf O O Hf Hf O O O Hf O Hf O O Hf Hf O Hf O Hf O O O Pa O O O O O O Pa O O Pa O O O O Ga O O O Ga Pa O O Pa O Pa", "tags": "11111101011001100110110011000111111010000000110010101101010001010100000021221212222211112112111112211221111222121222221121212211222221111121221111111111111111111111111111", "positions_angstrom": [[2.271, 7.7, 12.756], [4.881, 7.695, 13.032], [9.41, 9.733, 11.035], [1.248, 0.421, 10.236], [10.045, 4.934, 11.213], [8.464, 0.778, 15.421], [4.453, 9.65, 6.996], [5.693, 7.664, 15.773], [8.537, 1.467, 6.547], [8.728, 7.142, 10.748], [3.603, 6.775, 12.503], [7.376, 3.233, 5.234], [0.946, 4.693, 7.236], [10.125, 3.672, 12.263], [5.415, 0.475, 10.918], [6.876, 3.673, 9.157], [5.668, 2.308, 6.759], [4.434, 1.483, 11.828], [1.6, 2.003, 10.486], [7.638, 4.477, 6.275], [7.579, 4.695, 10.202], [7.001, 2.108, 9.606], [7.037, 1.801, 6.019], [3.736, 7.984, 9.055], [9.911, 1.232, 15.96], [10.338, 10.243, 9.792], [4.227, 7.091, 6.648], [0.634, 2.072, 6.827], [2.06, 8.692, 7.129], [7.592, 8.497, 12.624], [3.394, 5.352, 13.194], [3.998, 6.37, 10.942], [0.866, 8.762, 14.945], [0.759, 1.022, 15.057], [10.176, 7.88, 12.827], [10.15, 5.696, 7.26], [9.014, 8.337, 11.816], [1.544, 3.213, 7.565], [5.978, 0.838, 9.406], [6.539, 0.26, 5.642], [0.088, 8.867, 8.961], [5.784, 6.479, 8.624], [7.687, 3.846, 7.773], [4.573, 2.698, 7.885], [6.302, 7.586, 12.233], [4.88, 7.151, 9.827], [0.469, 8.68, 7.379], [9.09, 5.178, 6.134], [5.975, 7.978, 10.678], [5.279, 3.87, 8.8], [3.755, 0.73, 13.102], [10.352, 9.984, 6.604], [0.416, 2.48, 11.478], [6.252, 6.155, 15.786], [9.738, 0.863, 8.734], [0.976, 7.614, 13.768], [5.798, 6.813, 7.017], [8.957, 5.626, 10.25], [4.536, 1.378, 8.841], [9.944, 0.983, 7.134], [3.575, 8.362, 7.466], [6.262, 0.079, 17.275], [6.461, 5.6, 6.188], [4.225, 10.069, 18.923], [6.073, 9.755, 6.859], [3.111, 2.102, 11.063], [9.519, 5.755, 8.753], [6.605, 8.215, 6.707], [3.15, 3.108, 7.224], [6.627, 10.364, 8.274], [1.504, 2.949, 9.153], [10.481, 7.232, 6.862], [4.723, 1.276, 22.949], [4.845, 4.962, 19.184], [1.221, 7.998, 24.338], [1.218, 9.251, 22.755], [5.262, 4.969, 15.235], [6.47, 5.413, 23.238], [1.194, 2.374, 19.134], [1.223, 6.526, 22.95], [6.469, 4.038, 24.708], [8.217, 9.253, 22.755], [9.97, 5.415, 23.238], [4.723, 2.746, 24.34], [3.064, 5.132, 21.039], [1.244, 3.802, 20.643], [10.056, 1.096, 19.398], [8.242, 4.961, 19.163], [8.22, 6.529, 22.948], [6.664, 5.992, 12.419], [5.016, 7.584, 18.898], [1.224, 4.0, 22.758], [6.42, 7.823, 20.936], [6.287, 10.386, 20.876], [3.101, 6.179, 19.096], [1.191, 8.954, 20.64], [2.911, 1.248, 19.366], [2.972, 1.598, 24.766], [2.97, 4.039, 24.716], [9.904, 2.792, 16.459], [8.328, 3.641, 20.693], [9.966, 1.6, 24.765], [2.973, 6.85, 24.766], [4.728, 2.213, 19.16], [10.078, 10.386, 21.066], [6.563, 6.295, 19.468], [10.247, 0.304, 17.298], [6.47, 9.29, 24.714], [8.221, 1.281, 22.94], [4.721, 6.528, 22.947], [1.397, 10.278, 19.082], [9.968, 0.164, 23.239], [4.773, 3.642, 20.719], [6.469, 6.847, 24.765], [9.971, 6.849, 24.764], [4.727, 9.252, 22.753], [4.718, 4.001, 22.757], [2.97, 0.164, 23.238], [6.587, 5.723, 17.33], [2.878, 7.813, 20.434], [1.22, 1.276, 22.955], [4.684, 8.981, 20.642], [4.722, 7.997, 24.338], [9.949, 5.12, 21.094], [2.971, 9.29, 24.707], [8.221, 2.748, 24.334], [6.711, 1.252, 19.123], [2.98, 10.367, 21.125], [8.221, 4.005, 22.752], [6.475, 1.596, 24.763], [8.22, 7.998, 24.339], [9.969, 4.041, 24.71], [6.473, 0.161, 23.238], [8.472, 2.334, 18.99], [10.031, 2.572, 20.957], [9.88, 6.354, 19.362], [8.173, 8.939, 20.622], [6.503, 5.101, 21.136], [1.221, 2.749, 24.342], [8.152, 7.536, 19.109], [2.972, 5.411, 23.243], [9.966, 9.291, 24.71], [1.235, 5.354, 19.268], [9.971, 7.829, 20.896], [4.477, 3.56, 16.963], [8.277, 10.368, 19.236], [7.454, 3.187, 15.123], [2.969, 2.618, 20.903], [3.141, 4.965, 17.388], [5.077, 1.819, 15.366], [0.454, 3.915, 13.595], [4.788, 8.992, 17.152], [7.646, 5.799, 15.007], [3.055, 1.796, 17.236], [2.917, 1.337, 14.983], [6.531, 2.722, 17.426], [5.398, 2.714, 12.342], [3.134, 9.873, 16.021], [6.591, 2.572, 20.759], [6.838, 1.446, 15.959], [0.546, 7.957, 18.652], [8.551, 3.393, 12.622], [9.773, 5.827, 17.293], [1.95, 4.784, 14.156], [1.19, 9.032, 16.972], [1.071, 6.295, 14.681], [2.833, 3.437, 15.084], [6.683, 4.117, 13.366], [2.892, 7.732, 17.476], [8.568, 4.388, 16.662]]}, "structure_after_r2SCAN": {"cell_angstrom": [10.5, 10.5, 30.0], "elements": "O O O O O O O O O O Si O O Si O Si O Si Si Si O O Si O Si Si O O O O O O O O O Si Si Si Si O O O O Si Si Si Si O O O O O O Si O Si Si Si O Si Si O O O Si O O O O O O O O O Hf O O Hf O O O O Hf Hf O Hf Hf O O O O O O O Hf Hf Hf O O O Hf O O O O Hf O O O O O Hf Hf O O O O Hf O O O Hf Hf O O Hf Hf O O O Hf O Hf O O Hf Hf O Hf O Hf O O O Pa O O O O O O Pa O O Pa O O O O Ga O O O Ga Pa O O Pa O Pa", "tags": "11111101011001100110110011000111111010000000110010101101010001010100000021221212222211112112111112211221111222121222221121212211222221111121221111111111111111111111111111", "positions_angstrom": [[2.309, 7.654, 12.715], [4.915, 7.689, 13.01], [9.44, 9.733, 11.042], [1.301, 0.379, 10.176], [10.112, 4.906, 11.184], [8.716, 0.702, 15.39], [4.453, 9.65, 6.996], [6.072, 7.64, 15.722], [8.537, 1.467, 6.547], [8.776, 7.111, 10.8], [3.655, 6.75, 12.482], [7.376, 3.233, 5.234], [0.946, 4.693, 7.236], [10.205, 3.616, 12.189], [5.439, 0.458, 10.914], [6.876, 3.673, 9.157], [5.668, 2.308, 6.759], [4.485, 1.491, 11.802], [1.621, 1.959, 10.446], [7.638, 4.477, 6.275], [7.599, 4.687, 10.213], [7.0, 2.107, 9.603], [7.037, 1.801, 6.019], [3.736, 7.984, 9.055], [10.154, 1.167, 15.936], [10.353, 10.242, 9.78], [4.227, 7.091, 6.648], [0.634, 2.072, 6.827], [2.06, 8.692, 7.129], [7.616, 8.498, 12.624], [3.501, 5.34, 13.21], [4.018, 6.344, 10.926], [1.078, 8.639, 14.984], [1.022, 0.9, 15.08], [10.207, 7.929, 12.875], [10.15, 5.696, 7.26], [9.05, 8.342, 11.829], [1.544, 3.213, 7.565], [5.978, 0.838, 9.406], [6.539, 0.26, 5.642], [0.088, 8.867, 8.961], [5.784, 6.479, 8.624], [7.687, 3.846, 7.773], [4.573, 2.698, 7.885], [6.349, 7.553, 12.233], [4.887, 7.148, 9.817], [0.469, 8.68, 7.379], [9.09, 5.178, 6.134], [6.012, 7.93, 10.681], [5.279, 3.87, 8.8], [3.924, 0.73, 13.132], [10.352, 9.984, 6.604], [0.368, 2.38, 11.379], [6.571, 6.115, 15.727], [9.738, 0.863, 8.734], [1.029, 7.552, 13.733], [5.798, 6.813, 7.017], [8.992, 5.607, 10.254], [4.536, 1.378, 8.841], [9.944, 0.983, 7.134], [3.575, 8.362, 7.466], [6.536, 0.081, 17.156], [6.461, 5.6, 6.188], [4.66, 10.056, 18.886], [6.073, 9.755, 6.859], [3.111, 2.07, 11.1], [9.519, 5.755, 8.753], [6.605, 8.215, 6.707], [3.15, 3.108, 7.224], [6.627, 10.364, 8.274], [1.504, 2.949, 9.153], [10.481, 7.232, 6.862], [5.077, 1.177, 22.88], [5.146, 4.908, 19.109], [1.575, 7.898, 24.27], [1.572, 9.152, 22.687], [5.535, 4.968, 15.168], [6.824, 5.314, 23.17], [1.53, 2.274, 19.093], [1.577, 6.427, 22.882], [6.823, 3.939, 24.64], [8.571, 9.154, 22.687], [10.324, 5.316, 23.17], [5.076, 2.647, 24.272], [3.412, 5.05, 20.978], [1.584, 3.712, 20.588], [10.379, 1.032, 19.349], [8.533, 4.872, 19.076], [8.574, 6.43, 22.88], [6.73, 5.972, 12.511], [5.382, 7.564, 18.807], [1.578, 3.901, 22.69], [6.765, 7.729, 20.876], [6.638, 10.303, 20.84], [3.419, 6.142, 19.022], [1.529, 8.864, 20.56], [3.278, 1.186, 19.308], [3.326, 1.499, 24.697], [3.324, 3.94, 24.648], [10.142, 2.725, 16.421], [8.66, 3.559, 20.631], [10.32, 1.501, 24.697], [3.326, 6.751, 24.698], [5.072, 2.194, 19.066], [10.446, 10.289, 20.981], [6.889, 6.231, 19.405], [10.491, 0.256, 17.289], [6.824, 9.191, 24.645], [8.575, 1.182, 22.871], [5.075, 6.429, 22.878], [1.78, 10.184, 18.964], [10.322, 0.064, 23.171], [5.112, 3.583, 20.654], [6.823, 6.748, 24.697], [10.324, 6.75, 24.696], [5.08, 9.154, 22.685], [5.072, 3.902, 22.689], [3.324, 0.065, 23.17], [6.823, 5.636, 17.28], [3.239, 7.751, 20.373], [1.574, 1.177, 22.887], [5.041, 8.916, 20.584], [5.076, 7.898, 24.27], [10.278, 5.026, 21.002], [3.325, 9.192, 24.639], [8.574, 2.648, 24.266], [7.031, 1.179, 19.068], [3.326, 10.295, 21.044], [8.574, 3.906, 22.684], [6.829, 1.498, 24.694], [8.574, 7.899, 24.271], [10.323, 3.942, 24.641], [6.827, 0.062, 23.169], [8.804, 2.255, 18.947], [10.364, 2.484, 20.906], [10.227, 6.263, 19.275], [8.522, 8.84, 20.568], [6.838, 5.014, 21.058], [1.574, 2.65, 24.274], [8.499, 7.443, 19.048], [3.325, 5.312, 23.174], [10.319, 9.192, 24.642], [1.594, 5.27, 19.224], [10.319, 7.732, 20.839], [4.807, 3.585, 16.958], [8.586, 10.289, 19.201], [7.7, 3.137, 15.042], [3.321, 2.537, 20.838], [3.484, 5.03, 17.273], [5.324, 1.954, 15.344], [0.628, 3.771, 13.476], [5.099, 8.954, 17.094], [7.973, 5.69, 15.028], [3.398, 1.886, 17.202], [3.142, 1.361, 14.996], [6.931, 2.715, 17.392], [5.45, 2.734, 12.284], [3.388, 9.924, 16.111], [6.922, 2.486, 20.695], [7.106, 1.46, 15.882], [0.9, 7.86, 18.61], [8.629, 3.38, 12.573], [10.103, 5.661, 17.261], [2.046, 4.713, 14.105], [1.478, 9.035, 16.957], [1.067, 6.18, 14.555], [2.994, 3.408, 15.062], [6.796, 4.039, 13.346], [3.235, 7.78, 17.464], [8.775, 4.289, 16.714]]}, "run_times": ["melt and quench of 2 cells with the learned potential PET-MAD, 64 runs (170 atoms): 2,707 to 6,638 s each on 4 vCPUs (AMD EPYC, Intel Xeon).", "r²SCAN relaxation, 128 runs (170 atoms): 291 to 1,567 s each on 16 vCPUs (AMD EPYC, Intel Xeon).", "HSE06 single point, 4 runs (170 atoms): 476 to 1,054 s each on 16 vCPUs (AMD EPYC, Intel Xeon)."]}